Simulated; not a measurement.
{"formula": "BN", "space_group": "P6_3/mmc", "property": "Seebeck coefficient against doping and temperature", "of": {"carriers": "electrons"}, "method": {"name": "Boltzmann equation at a constant relaxation time, on r²SCAN's bands with spin–orbit coupling and without rVV10", "program": "The DFT code and BoltzTraP2 26.3.1"}, "notes": ["BoltzTraP2 interpolated the bands from 191 k-points that symmetry leaves distinct, and misses further points near the edges by about 3 meV.", "Each mass is that of one parabolic band with as many electrons and the same conductivity or Seebeck coefficient.", "The values without an axis are for grains of all orientations side by side.", "While one sign of carrier conducts, the coefficient depends on how the relaxation time changes with energy, and not on its length. The second set of values has scattering in proportion to the density of states, which in doped crystals missed measurements by more, nearly always falling short, and sometimes had the wrong sign.", "Doping only moves the Fermi level in the static crystal's bands, which is crude at 10²¹ per cm³. Phonon drag and polarons are left out, and whether the crystal can be so doped or so heated isn't calculated.", "The remaining notes are on the crystal's structure and ground state.", "A crystal with this formula and space group has been made, but this one began from another, predicted structure, and needn't have the same arrangement of atoms.", "The gap in r²SCAN+rVV10 is typically 20 to 30% too narrow, by our tests."], "caution": "Some of these results are doubtful; see the notes after them.", "structure": {"cell": {"a": 2.5, "c": 6.587}, "sites": [["B", "2b", 0, 0, 0.25], ["N", "2c", "1/3", "2/3", 0.25]], "relaxed_in": "r²SCAN+rVV10", "starting_structure": "a calculated one from the Alexandria database"}, "values": {"net_doping_per_cm3": [1e+18, 1e+19, 1e+20, 1e+21], "seebeck_coefficient_microvolt_per_K": {"300 K": [-480, -285, -115, -33], "600 K": [-574, -376, -190, -66], "900 K": [-632, -435, -244, -100]}, "seebeck_coefficient_with_scattering_by_density_of_states_microvolt_per_K": {"300 K": [-429, -237, -80, -13], "600 K": [-520, -323, -141, -26], "900 K": [-572, -375, -185, -42]}, "seebeck_coefficient_by_axis_microvolt_per_K": {"a": {"300 K": [-480, -285, -114, -32], "600 K": [-573, -376, -189, -65], "900 K": [-631, -434, -243, -101]}, "c": {"300 K": [-482, -287, -116, -34], "600 K": [-576, -379, -192, -67], "900 K": [-635, -437, -246, -99]}}, "conductivity_over_relaxation_time_1e18_per_ohm_m_s": {"300 K": [0.05, 0.49, 4.8, 42], "600 K": [0.048, 0.48, 4.7, 41], "900 K": [0.046, 0.46, 4.5, 41]}, "conductivity_over_relaxation_time_by_axis_1e18_per_ohm_m_s": {"a": {"300 K": [0.056, 0.55, 5.4, 46], "600 K": [0.053, 0.53, 5.2, 45], "900 K": [0.051, 0.51, 5.0, 45]}, "c": {"300 K": [0.038, 0.38, 3.7, 34], "600 K": [0.037, 0.37, 3.6, 34], "900 K": [0.036, 0.36, 3.5, 33]}}, "fermi_level_above_the_conduction_band_bottom_eV": {"300 K": [-0.08, -0.02, 0.08, 0.35], "600 K": [-0.21, -0.09, 0.05, 0.34], "900 K": [-0.37, -0.19, 0.0, 0.33]}, "conductivity_mass_in_electron_masses": {"300 K": [0.57, 0.57, 0.58, 0.67], "600 K": [0.59, 0.59, 0.6, 0.68], "900 K": [0.61, 0.61, 0.62, 0.69]}, "seebeck_mass_in_electron_masses": {"300 K": [0.9, 0.91, 0.92, 1.1], "600 K": [0.93, 0.93, 0.95, 1.1], "900 K": [0.98, 0.98, 1.0, 1.2]}, "highest_power_factor_over_relaxation_time_1e10_W_per_m_K2_s": {"300 K": 6.4, "600 K": 19, "900 K": 41}, "doping_at_that_power_factor_per_cm3": {"300 K": 8e+19, "600 K": 3e+20, "900 K": 1e+21}, "seebeck_coefficient_at_that_power_factor_microvolt_per_K": {"300 K": -129, "600 K": -121, "900 K": -100}, "gap_of_these_bands_eV": 4.14}, "ground_state": {"method": "r²SCAN+rVV10", "program": "dft", "energy_above_hull_meV_per_atom": 0, "magnetic_order": "none"}, "notes_on_the_results": {"notes": ["The bands have a gap of 4.14 eV, against a gap of 4.15 eV without spin–orbit coupling.", "Within 0.3 eV of their bottom, the conduction bands have minima at K (2 valleys). Valleys with a barrier of under 15 meV between them count as one.", "The highest power factor is sought among the dopings of 10¹⁷ to 10²¹ per cm³ that give the coefficient the carriers' own sign, and leave the Fermi level within 0.5 eV of the gap. At 900 K it is still rising at one of those limits."], "on_the_method": {"known_error": "In our only tests with gaps over 1 eV in r²SCAN, on three oxides and TiCoSb, whose gaps reach 2.2 eV, it fell short of all 14 measured coefficients, typically by a third."}}, "run_times": {"this_property": ["r²SCAN single point, 2 runs (4 atoms): 3 s (324 k-points) and 4 s (1,350 k-points) on 4 vCPUs (AMD EPYC).", "r²SCAN single point with band energies, 4 runs (4 atoms, 324 k-points): from 3 s (bands at 15 k-points) to 5 s (bands at 158 k-points) on 4 vCPUs (AMD EPYC), summing to 15 s.", "r²SCAN+SOC single point with band energies, 3 runs (4 atoms, 324 k-points): from 5 s (bands at 18 k-points) to 9 s (bands at 93 k-points) on 4 vCPUs (AMD EPYC), summing to 22 s.", "BoltzTraP2, band interpolation and Boltzmann transport (4 atoms, 4 bands, 191 irreducible k-points): 13 s on 4 vCPUs (AMD EPYC).", "BoltzTraP2, band interpolation and search for valleys (4 atoms, 4 bands, 191 irreducible k-points): 9 s on 4 vCPUs (AMD EPYC).", "Together these used 4.4 vCPU-minutes."]}}